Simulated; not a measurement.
{"formula": "RbTbS2", "space_group": "R-3m", "property": "surface energy and band edges", "of": {"face": "(1 0 -1 1)", "termination": "half a plane of Rb, with S at 0.80 Å beneath it as cut"}, "method": {"name": "r²SCAN+rVV10 on a slab, with HSE06 for the band edges that are marked so", "program": "our DFT code", "known_error": "In our tests on ten faces, ionisation energies were on average 0.4 eV off in HSE06 and 0.8 in r²SCAN, and up to 1.1 and 1.7 too low (MgO), and seven faces' affinities 0.3 and 0.4 eV off on average, and up to 0.9 and 1.2; the surface energy is untested."}, "notes": ["The band edges are the crystal's own, and leave out the face's states in the gap.", "The cut leaves half of one plane on each side, and a face that ends in a whole plane can have very different values.", "The cut breaks 9.6 Rb–S (3.30 Å) and 6.4 Tb–S (2.77 Å) bonds per nm², for the two new faces together.", "The band edges leave out the 4f levels of Tb, which may really lie in the gap and set the ionisation energy or the affinity.", "The slab is bare and stoichiometric. A learned potential (PET-OMat) chose its cut and starting positions, from which r²SCAN+rVV10 relaxed it, with its middle held. A reconstruction may have been missed.", "The remaining notes are on the crystal's structure and ground state.", "Tb is calculated as trivalent, with its 4f electrons held in the core, so their moment and levels are left out. Its PAW file is pslibrary's, regenerated with an added f projector that was set by agreement with VASP.", "The gap in r²SCAN+rVV10 is usually too narrow, but the 4f levels that are left out, above all Pr's and Tb's, can really lie inside a wide gap, and make the real one narrower still."], "values": {"surface_energy_J_per_m2": 0.7, "ionisation_energy_eV": 4.56, "electron_affinity_eV": 1.98, "ionisation_energy_hse06_eV": 4.88, "electron_affinity_hse06_eV": 1.71, "gap_at_face_eV": 2.44, "filled_surface_states_above_valence_top_eV": 0.14, "tensile_surface_stress_averaged_over_directions_N_per_m": 0.4, "outer_atoms_move_out_from_slab_middle_A": {"Rb": 0.23}}, "structure": {"cell": {"a": 4.058, "c": 22.838}, "sites": [["Rb", "3a", 0, 0, 0], ["Tb", "3b", 0, 0, 0.5], ["S", "6c", 0, 0, 0.2315]], "relaxed_in": "r²SCAN+rVV10", "starting_structure": "a measured one from the Crystallography Open Database", "slab": {"atoms": 48, "thickness_A": 20.8, "surface_cell": {"a": 7.96, "b": 8.12, "gamma": 75.2}}}, "ground_state": {"method": "r²SCAN+rVV10", "program": "our DFT code", "energy_above_hull_meV_per_atom": 0, "magnetic_order_without_4f_moments": "none"}, "run_times": {"this_property": ["The learned potential PET-OMat, first guess at the structure, which DFT may not use (4 atoms): 8 s on 4 vCPUs (AMD EPYC).", "The learned potential PET-OMat, screening and relaxations of candidate slabs, 3 runs (at most 128 atoms): from 19 s (1 face) to 2.3 min (13 faces) on 16 vCPUs (AMD EPYC), summing to 3.1 min.", "Our DFT code, r²SCAN+rVV10 relaxation in a fixed cell, 6 runs (cell with vacuum): from 10 s (28 atoms, 8 k-points, 5 steps) to 65 s (48 atoms, 6 k-points, 4 steps) on 16 vCPUs, summing to 2.6 min.", "Our DFT code, r²SCAN+rVV10 single point, 7 runs: from 8 s (8 atoms, 60 k-points) to 46 s (20 atoms, 6 k-points, cell with vacuum) on 4 vCPUs (Intel Xeon), summing to 2.7 min.", "Our DFT code, r²SCAN+rVV10 single point, 5 runs (cell with vacuum): from 9 s (28 atoms, 15 k-points) to 31 s (32 atoms, 9 k-points) on 16 vCPUs, summing to 99 s.", "Our DFT code, r²SCAN+rVV10 single point with band energies, 3 runs (cell with vacuum): from 15 s (24 atoms, 15 k-points, bands at 26 k-points) to 59 s (48 atoms, 9 k-points, bands at 20 k-points) on 16 vCPUs (Intel Xeon), summing to 1.7 min.", "Our DFT code, r²SCAN+rVV10 single point with band energies, 2 runs (4 atoms, bands at 1 k-point): 7 s (64 k-points) and 9 s (100 k-points) on 4 vCPUs (Intel Xeon).", "Our DFT code, HSE06 single point, 4 runs: from 17 s (4 atoms, 100 k-points) to 14 min (32 atoms, 4 k-points, cell with vacuum) on 16 vCPUs (Intel Xeon), summing to 20 min.", "Together these used 7.8 vCPU-hours.", "These runs were for 3 cuts of its faces together."]}}